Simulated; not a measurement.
{"title": "On SnF₄(001), one Sn atom takes 1 PMe₃", "sort": "ligand addition", "process": "A model of a step in thermal atomic layer etching. Materials and reagents are varied systematically, so this pair needn't be a known or workable etch.", "surface": "SnF₄(001). The reacting atom is one of the top Sn atoms, chosen for its low coordination. It starts with 6 F as neighbours, of which 2 F are terminal.", "notation": "Each energy is that of its equation's right side less the left, so it's negative where energy is released. What isn't in square brackets is a gas. PMe₃ is trimethylphosphine.", "series": [{"series": "On fluorides and fluorinated surfaces, a metal atom takes 1 PMe₃", "what_changes": "the surface", "here": "SnF₄(001)"}, {"series": "On SnF₄(001), one Sn atom takes 1 of a neutral base", "what_changes": "the ligand", "here": "PMe₃"}, {"series": "On SnF₄(001), one Sn atom takes one PMe₃ after another", "what_changes": "their number", "here": 1}], "method": {"slab": "The slab was cut from the crystal, at r²SCAN+rVV10's lattice, as a stoichiometric and nonpolar one whose ending the learned potential PET-MAD chose. Both its sides were relaxed in r²SCAN+rVV10 before its lowest atoms were held. For this record DFT relaxed all but the 40 held atoms of the slab's 150 (Sn₃₀F₁₂₀), in a periodic cell of 12.84 by 12.84 Å at 90° (1.65 nm²) that is 30 Å high.", "dft": "Plane-wave PAW DFT in our DFT code, with a cutoff of 570 eV (around which the plane waves fade out), the Γ point alone, Gaussian smearing of 0.02 eV and a dipole correction. Each gas is one molecule in a box, at the same cutoff. Structures were converged on r²SCAN+rVV10's own forces, to 0.03 eV/Å unless a doubt says otherwise, by our optimiser, in which a learned potential only chooses the next point. Each energy is then a single point with a search for lower electronic states, magnetic ones included. The values in HSE06-D3(BJ), rev-vdW-DF2, RPBE and ωB97M-V are such single points on r²SCAN+rVV10's structures, and not those methods' own minima or saddles. RPBE has no dispersion term, so can put a state that dispersion binds, as it does a large adsorbed molecule, far too high. The values on a finer k-mesh are single points on the same structures.", "search": "Each changed surface was searched with the potential PET-MAD-S 1.6, learned from r²SCAN without spin, with D3(BJ) added, in 144 to 480 relaxations from random starts, short hot dynamics, ligands placed anew and hops of anions. Only forms in which every ligand is whole and bonded to the reacting atom, and no other metal atom has moved by over 1.6 Å, were counted. Those counts include a deeper search, from new starts and with more moves of anions, for the surface without its Sn atom and 4 F. The vacancy was also searched without the limit on moves, which gained 0.1 eV at most. Molecules' shapes and spins were searched with the learned potential OrbMol-v2. DFT relaxed the lowest one or few of each, and its own lowest is given. A lower form may exist.", "crystal": "The bulk crystal is SnF₄ in the space group I4/mmm, relaxed in r²SCAN+rVV10, with a 6×6×7 mesh of k-points."}, "known_errors": ["This sort of step hasn't been checked against measurements on surfaces.", "A search with twice the effort and another seed led DFT to a form of one of the changed surfaces over 0.1 eV lower in 11 of 46 repeated cases (by up to 1.33 eV). Those repeats were made without any deeper search. On halides, slabs with 1.5 to 2.1 times the atoms changed 12 cases' energies by 0.076 eV on average (2.1% of their mean size), and by at most 0.22. VASP, on the same structures and where it found the same total moments, changed 26 cases' energies by 0.035 eV on average (1.3% of their mean size), and by at most 0.18. A finer k-mesh changed 24 cases' energies by 0.007 eV on average (0.2% of their mean size), and by at most 0.08.", "With two or more ligands on the atom, one search alone can miss a far lower form. ", "Molecules and crystals passed our check of the changes between like cases, against measured or tabulated enthalpies, which include the vibrations that these energies lack. r²SCAN+rVV10's mean errors, with their shares of the enthalpies' mean size, were 0.17 eV (5%) for 19 sublimations of halides, 0.10 eV (9%) for 13 gaseous dimers and adducts, 0.31 eV (33%) for 9 gas reactions that each exchange two to four F for Cl (half of it from InF₃ alone) and 0.33 eV (35%) for 4 reactions that form gaseous acetylacetonates. In the first two groups its values mostly lie above the enthalpies. On r²SCAN+rVV10's structures the four shares were 4, 8, 50 and 52% in HSE06-D3(BJ); 11, 10, 39 and 46% in rev-vdW-DF2; 43, 42, 41 and 53% in RPBE; 4, 5, 35 and 24% in ωB97M-V.", "Energies are electronic ones, extrapolated to no smearing, with no zero-point, thermal or entropy terms and no spin–orbit coupling. They hold for this slab and coverage, and the slab's size wasn't varied for this case.", "These are differences between minima. No barrier was calculated, nor any decomposition of the ligands, and each gas is the one written molecule, though some would condense or form larger ones."], "values": [{"quantity": "energy to take up the last ligand", "definition": "[the starting surface] + PMe₃ → [the surface with 1 PMe₃ on its Sn atom]", "eV": {"r²SCAN+rVV10": -2.54, "HSE06-D3(BJ)": -2.4, "rev-vdW-DF2": -2.57, "RPBE": -1.69, "ωB97M-V": -2.42, "r²SCAN+rVV10 on a finer k-mesh": -2.54}, "agreement": "The 4 methods with dispersion agree on the sign, and span 0.17 eV, or 7% of r²SCAN+rVV10's value. RPBE, without dispersion, has the same sign as r²SCAN+rVV10."}, {"quantity": "energy for the atom to leave with its ligands", "definition": "[the surface with 1 PMe₃ on its Sn atom] → [the surface without its Sn atom and 4 F] + SnF₄(PMe₃)", "eV": {"r²SCAN+rVV10": 5.51, "HSE06-D3(BJ)": 4.93, "rev-vdW-DF2": 4.43, "RPBE": 2.08, "ωB97M-V": 5.31, "r²SCAN+rVV10 on a finer k-mesh": 5.51}, "agreement": "The 4 methods with dispersion agree on the sign, and span 1.08 eV, or 20% of r²SCAN+rVV10's value. RPBE, without dispersion, has the same sign as r²SCAN+rVV10."}, {"quantity": "energy for the atom to leave as its plain halide", "definition": "[the starting surface] → [the surface without its Sn atom and 4 F] + SnF₄", "eV": {"r²SCAN+rVV10": 4.56, "HSE06-D3(BJ)": 4.04, "rev-vdW-DF2": 3.28, "RPBE": 1.47, "ωB97M-V": 4.3, "r²SCAN+rVV10 on a finer k-mesh": 4.56}, "agreement": "The 4 methods with dispersion agree on the sign, and span 1.28 eV, or 28% of r²SCAN+rVV10's value. RPBE, without dispersion, has the same sign as r²SCAN+rVV10."}, {"quantity": "energy of the whole removal from this site", "definition": "[the starting surface] + PMe₃ → [the surface without its Sn atom and 4 F] + SnF₄(PMe₃)", "eV": {"r²SCAN+rVV10": 2.97, "HSE06-D3(BJ)": 2.53, "rev-vdW-DF2": 1.86, "RPBE": 0.39, "ωB97M-V": 2.88, "r²SCAN+rVV10 on a finer k-mesh": 2.97}, "agreement": "The 4 methods with dispersion agree on the sign, and span 1.11 eV, or 37% of r²SCAN+rVV10's value. RPBE, without dispersion, has the same sign as r²SCAN+rVV10."}, {"quantity": "energy of the whole removal from the bulk crystal", "definition": "[one Sn atom's share of the bulk crystal] + PMe₃ → SnF₄(PMe₃)", "eV": {"r²SCAN+rVV10": 0.54, "HSE06-D3(BJ)": 0.23, "rev-vdW-DF2": 0.04, "RPBE": -0.78, "ωB97M-V": 0.55}, "agreement": "The 4 methods with dispersion agree on the sign, and span 0.51 eV, or 94% of r²SCAN+rVV10's value. RPBE, without dispersion, has the opposite sign to r²SCAN+rVV10."}], "notes": ["In the search for the surface with 1 PMe₃ on its Sn atom, the learned potential met a form 0.38 eV below its own lowest, in which a ligand broke up or bonded to another atom than a metal's, and which DFT didn't calculate. That form was passed over, so the state may be metastable."], "states": {"about": "All of these are r²SCAN+rVV10's, unless a key names another method. An atom's number is its place in the cell, and a bonded neighbour is any atom within about 1.3 times the sum of the covalent radii. A slab's gap and edges are those of the whole thin slab at its k-points, surface states and underside included, so they aren't the material's own. Where a molecule has no bound empty level, its LUMO is a state of its box. The dipole is the whole cell's, and is positive where its positive end is on top. Numbers differ from state to state. Positions are those of the reacting atom, its ligands and their bonded neighbours, or of the atoms around a vacancy, with the vacuum along +z.", "each": [{"state": "the starting surface", "formula": "Sn₃₀F₁₂₀", "bonded_neighbours_Å": {"Sn13": "F79 1.87, F80 1.89, F78 2.03, F83 2.03, F117 2.03, F92 2.03"}, "bonds_that_tie_it_to_the_surface_Å": {"Sn13": [2.03, 2.03, 2.03, 2.03]}, "bader_charges_e": {"Sn13": 2.87}, "gap_eV": {"r²SCAN+rVV10": 4.47, "HSE06-D3(BJ)": 5.94}, "band_edges_from_the_vacuum_eV": {"r²SCAN+rVV10": {"highest_filled": -11.32, "lowest_empty": -6.85}, "HSE06-D3(BJ)": {"highest_filled": -12.55, "lowest_empty": -6.61}}, "dipole_e_Å": 0.0, "positions_Å": "Sn13 6.42 0.00 15.54; F78 7.06 1.93 15.56; F79 6.42 0.00 17.41; F80 6.42 0.00 13.65; F83 8.35 -0.64 15.56; F92 5.78 -1.93 15.56; F117 4.49 0.64 15.56"}, {"state": "the surface with 1 PMe₃ on its Sn atom", "formula": "Sn₃₀PC₃H₉F₁₂₀", "other_starts_relaxed_by_dft_lie_higher_by_eV": [0.06, 0.06], "bonded_neighbours_Å": {"Sn13": "F80 1.88, F79 2.11, F78 2.12, F117 2.15, F83 2.15, F92 2.24, P151 2.52"}, "bonds_that_tie_it_to_the_surface_Å": {"Sn13": [2.11, 2.12, 2.15, 2.15, 2.24]}, "ligands'_bonds_to_metal_atoms_Å": ["PMe₃: P151–Sn13 2.52"], "rise_from_its_starting_place_Å": 0.21, "bader_charges_e": {"Sn13": 2.47, "P151": 1.92, "sum over the ligands": 0.68}, "gap_eV": {"r²SCAN+rVV10": 4.0, "HSE06-D3(BJ)": 4.88}, "band_edges_from_the_vacuum_eV": {"r²SCAN+rVV10": {"highest_filled": -9.06, "lowest_empty": -5.06}, "HSE06-D3(BJ)": {"highest_filled": -9.69, "lowest_empty": -4.81}}, "dipole_e_Å": 1.63, "positions_Å": "Sn13 6.50 0.29 15.75; F78 5.96 2.33 16.00; F79 8.16 1.56 16.01; F80 6.50 0.26 13.87; F83 8.26 -0.94 15.69; F92 5.79 -1.83 15.62; F117 4.36 0.41 15.66; P151 6.29 -0.22 18.21; C152 7.40 -1.54 18.67; C153 6.71 1.28 19.12; C154 4.61 -0.71 18.60; H155 8.43 -1.28 18.44; H156 7.28 -1.72 19.74; H157 7.12 -2.45 18.13; H158 6.03 2.09 18.83; H159 7.72 1.59 18.88; H160 6.61 1.08 20.19; H161 4.56 -0.89 19.68; H162 3.90 0.08 18.34; H163 4.37 -1.63 18.08"}, {"state": "PMe₃", "formula": "PC₃H₉", "bader_charges_e": {"P1": 1.6}}, {"state": "the surface without its Sn atom and 4 F", "formula": "Sn₂₉F₁₁₆", "other_starts_relaxed_by_dft_lie_higher_by_eV": [0.0, 0.07, 0.16], "bonded_neighbours_Å": {"F82": "Sn4 1.90", "F78": "Sn21 1.90", "F77": "Sn10 1.86", "F79": "Sn20 1.90", "Sn21": "F113 1.88, F78 1.90, F114 1.92, F123 2.08, F112 2.10, F143 2.13", "Sn15": "F92 1.86, F93 1.88, F102 2.00, F124 2.01, F91 2.04", "Sn10": "F77 1.86, F70 1.88, F67 2.00, F68 2.01, F69 2.04", "Sn20": "F105 1.89, F79 1.90, F111 2.02, F75 2.03, F99 2.04, F110 2.04"}, "gap_eV": {"r²SCAN+rVV10": 3.42, "HSE06-D3(BJ)": 4.88}, "dipole_e_Å": 0.05, "positions_Å": "Sn10 7.72 16.62 15.20; Sn15 5.11 9.08 15.18; Sn20 5.14 15.41 11.73; Sn21 2.71 14.12 15.61; F77 7.22 15.30 16.40; F78 4.50 13.52 15.63; F79 5.30 15.49 13.62; F82 8.34 12.18 15.63"}, {"state": "SnF₄(PMe₃)", "formula": "SnPC₃H₉F₄", "other_starts_relaxed_by_dft_lie_higher_by_eV": [0.0], "bonded_neighbours_Å": {"Sn1": "F3 1.90, F5 1.94, F2 1.94, F4 1.94, P6 2.57"}, "bader_charges_e": {"Sn1": 2.54, "F2": -0.74, "F3": -0.71, "F4": -0.74, "F5": -0.74, "P6": 1.82}, "homo_lumo_gap_eV": {"r²SCAN+rVV10": 5.25, "HSE06-D3(BJ)": 6.14}, "positions_Å": "Sn1 7.30 7.80 7.94; F2 8.41 8.68 6.61; F3 6.33 6.73 6.71; F4 5.77 8.75 8.65; F5 8.05 6.32 8.95; P6 8.63 9.26 9.60; C7 10.40 8.91 9.53; C8 8.40 11.02 9.27; C9 8.10 8.97 11.31; H10 10.75 9.11 8.52; H11 10.56 7.86 9.75; H12 10.95 9.53 10.24; H13 8.96 11.62 9.98; H14 7.34 11.26 9.33; H15 8.75 11.23 8.26; H16 8.66 9.59 12.00; H17 8.26 7.92 11.55; H18 7.04 9.19 11.39"}, {"state": "SnF₄", "formula": "SnF₄", "bonded_neighbours_Å": {"Sn1": "F5 1.88, F4 1.88, F2 1.88, F3 1.88"}, "bader_charges_e": {"Sn1": 2.72, "F5": -0.68}}]}, "run_times": ["r²SCAN+rVV10 relaxation in our DFT code, with the learned potential PET-MAD choosing the steps, 13 runs (145 to 163 atoms): 55 to 348 s each on 16 vCPUs (AMD EPYC, Intel Xeon).", "r²SCAN+rVV10 single point in our DFT code, with a search for lower electronic states, 17 runs (145 to 163 atoms): 74 to 1,191 s each on 16 vCPUs (AMD EPYC, AMD EPYC 9755, Intel Xeon).", "search for low forms with the learned potential PET-MAD and D3(BJ), 5 runs (145 to 163 atoms): 1,946 to 8,498 s each on 16 vCPUs (AMD EPYC, Intel Xeon).", "search for low forms with the learned potential PET-MAD and D3(BJ) (150 atoms): 3,029 s on 32 vCPUs (AMD EPYC).", "rev-vdW-DF2 single point in our DFT code, with a search for lower electronic states, 4 runs (145 to 163 atoms): 54 to 382 s each on 16 vCPUs (AMD EPYC, Intel Xeon).", "RPBE single point in our DFT code, with a search for lower electronic states, 4 runs (145 to 163 atoms): 41 to 105 s each on 16 vCPUs (AMD EPYC).", "HSE06-D3(BJ) single point in our DFT code, with a search for lower electronic states, 2 runs (145 to 150 atoms): 19 to 20 s each on one H200.", "ωB97M-V single point in our DFT code, with a search for lower electronic states, 2 runs (145 to 150 atoms): 34 to 40 s each on one H200.", "HSE06-D3(BJ) single point in our DFT code, with a search for lower electronic states (163 atoms): 23 s on one H100.", "ωB97M-V single point in our DFT code, with a search for lower electronic states (163 atoms): 46 s on one H100.", "search for a molecule's low forms with the learned potential OrbMol-v2, 3 runs (5 to 18 atoms): 13 to 71 s each on 8 vCPUs (AMD EPYC).", "r²SCAN+rVV10 relaxation of a molecule in our DFT code, with the learned potential OrbMol-v2 choosing the steps, 4 runs (5 to 18 atoms): 15 to 137 s each on 16 vCPUs (AMD EPYC, Intel Xeon).", "r²SCAN+rVV10 single point of a molecule in our DFT code, with a search for lower electronic states, 4 runs (5 to 13 atoms): 35 to 94 s each on 8 vCPUs (AMD EPYC, Intel Xeon).", "rev-vdW-DF2 single point of a molecule in our DFT code, with a search for lower electronic states, 2 runs (5 to 13 atoms): 20 to 22 s each on 8 vCPUs (AMD EPYC).", "RPBE single point of a molecule in our DFT code, with a search for lower electronic states, 2 runs (5 to 13 atoms): 10 to 13 s each on 8 vCPUs (AMD EPYC).", "HSE06-D3(BJ) single point of a molecule in our DFT code, with a search for lower electronic states (13 atoms): 32 s on 8 vCPUs (AMD EPYC).", "ωB97M-V single point of a molecule in our DFT code, with a search for lower electronic states (13 atoms): 83 s on 8 vCPUs (AMD EPYC).", "r²SCAN+rVV10 single point of a molecule in our DFT code, with a search for lower electronic states, 3 runs (18 atoms): 39 to 74 s each on 16 vCPUs (AMD EPYC, Intel Xeon).", "rev-vdW-DF2 single point of a molecule in our DFT code, with a search for lower electronic states (18 atoms): 70 s on 16 vCPUs (AMD EPYC).", "RPBE single point of a molecule in our DFT code, with a search for lower electronic states (18 atoms): 32 s on 16 vCPUs (Intel Xeon).", "HSE06-D3(BJ) single point of a molecule in our DFT code, with a search for lower electronic states (18 atoms): 13 s on one H100.", "ωB97M-V single point of a molecule in our DFT code, with a search for lower electronic states (18 atoms): 25 s on one H100.", "HSE06-D3(BJ) single point of a molecule in our DFT code, with a search for lower electronic states (5 atoms): 10 s on one H200.", "ωB97M-V single point of a molecule in our DFT code, with a search for lower electronic states (5 atoms): 13 s on one H200.", "HSE06-D3(BJ) single point in our DFT code, with a search for lower electronic states (145 atoms): 587 s on 16 vCPUs (Intel Xeon 6975P-C).", "ωB97M-V single point in our DFT code, with a search for lower electronic states (145 atoms): 1,337 s on 16 vCPUs (AMD EPYC).", "r²SCAN+rVV10 single point of the bulk crystal in our DFT code, with a search for lower electronic states (5 atoms): 7 s on 16 vCPUs (AMD EPYC).", "rev-vdW-DF2 single point of the bulk crystal in our DFT code, with a search for lower electronic states (5 atoms): 5 s on 16 vCPUs (AMD EPYC).", "RPBE single point of the bulk crystal in our DFT code, with a search for lower electronic states (5 atoms): 6 s on 16 vCPUs (AMD EPYC).", "HSE06-D3(BJ) single point of the bulk crystal in our DFT code, with a search for lower electronic states (5 atoms): 16 s on one H200.", "ωB97M-V single point of the bulk crystal in our DFT code, with a search for lower electronic states (5 atoms): 18 s on one H100."]}